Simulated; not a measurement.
{"formula": "CuMgVO4", "space_group": "Cmcm", "property": "point defect", "of": {"defect": "O vacancy", "site": ["O", "8g", 0.2479, 0.0231, 0.25]}, "method": {"name": "HSE06 supercell at one k-point, with the atoms held where r²SCAN left them after a search in PBEsol, and corrected for its size", "program": "VASP 6.6.1, with our DFT code for the band gap and the permittivities, and pydefect 0.10.1 for the correction", "known_error": "Seven anion vacancies' levels were 0.5 eV from measured ones on average."}, "notes": ["Only the nearest neighbours are listed, so longer bonds may be left out.", "In such a compound of V, HSE06's gap may be too wide as well as too narrow, and the levels' depths err with it.", "The remaining notes are on the crystal's structure and ground state.", "r²SCAN binds monovalent Cu in oxides too weakly against divalent Cu and the metal, by about 0.1 eV for each Cu atom in our test against measurement. So it makes Cu₂O unstable against CuO and Cu, though the real one is stable.", "r²SCAN puts Cu's and Ag's filled d levels too high, so such a compound's gap is typically 0.8 to 1.5 eV too narrow, and can close."], "caution": "Some of these results are doubtful; see the notes after them.", "structure": {"cell": {"a": 5.7, "b": 8.624, "c": 6.246}, "sites": [["Cu", "4c", 0, 0.3362, 0.25], ["Mg", "4a", 0, 0, 0], ["V", "4c", 0, 0.6436, 0.25], ["O", "8f", 0, 0.2412, 0.5299], ["O", "8g", 0.2479, 0.0231, 0.25]], "relaxed_in": "r²SCAN", "starting_structure": "a calculated one from the Materials Project"}, "values": {"host_band_gap_eV": 2.64, "stable_charges": [2, 1, 0], "further_charges_may_be_stable": true, "transition_levels": [{"charges": "+2/+1", "above_valence_band_eV": 1.08, "below_conduction_band_eV": 1.56}, {"charges": "+1/0", "above_valence_band_eV": 1.35, "below_conduction_band_eV": 1.28}]}, "ground_state": {"method": "r²SCAN", "program": "our DFT code", "energy_above_hull_meV_per_atom": 19, "magnetic_order": "none"}, "notes_on_the_results": {"notes": ["Charges from +2 to 0 were calculated, in a supercell of 84 atoms whose images lie 9.6 Å apart. There, at one mean-value k-point, away from Γ, VASP relaxed eight defect structures with PBEsol, and then, with r²SCAN, the best at each charge that the defect held. A relaxation stops, often at its first step in the second functional, once it is predicted to gain under 4 meV more in the first or 8 meV in the second, and that gain is counted. One that runs out of steps may have up to 50 meV left. The size correction (after Kumagai and Oba) uses a static permittivity of 9.6 to 16.5 by axis. Of two sites it is on the one that is lowest at a charge of +2, by 1.45 eV in PBEsol. Its other charges were started only there, and on another site its levels may differ.", "VASP then ran HSE06 on three of the defect's structures and on the perfect cell, with the atoms held. Those are the states that were stable in r²SCAN or might become so, and the hybrid hasn't tested any other charge. The valence-band top is the perfect cell's highest level, moved by r²SCAN's step from its k-point to the true top, and the gap of 2.6 eV is HSE06's by our DFT code.", "As the Fermi level rises through the gap, the defect's charge goes from +2 to +1, then 0. (+2/+1) lies 1.08 eV above the valence-band top and 1.56 eV below the conduction-band bottom. (+1/0) lies 1.35 eV above the valence-band top and 1.28 eV below the conduction-band bottom. No negative state was found to be stable in the gap.", "Counting from the valence-band top, the study from r²SCAN's energies, in the same gap, has (+2/0) at 1.48 eV.", "At a charge of +2, one V atom nearby moves 1.3 Å away from the site, and then has 3 O at 1.71 to 1.77 Å. At a charge of +1, with one unpaired electron and 66% of the atoms' spin on one V, its nearest V (at first 1.77 Å away) moves about 0.4 Å outwards, its 2 nearest Mg (at first 2.12 Å away) move about 0.2 Å outwards, and its nearest Cu (at first 2.16 Å away) moves about 0.2 Å outwards. At a charge of 0, its nearest V (at first 1.77 Å away) moves about 0.2 Å outwards, its 2 nearest Mg (at first 2.12 Å away) move about 0.1 Å outwards, and its nearest Cu (at first 2.16 Å away) moves about 0.55 Å inwards.", "At a charge of +2, HSE06 leaves a force of 1.1 eV/Å, net of any in the perfect cell, on an atom, so that state might gain up to some tenths of an eV by relaxing.", "No run was made at a negative charge, since the search stops where PBEsol shows no level of the defect's own for more electrons, so such a state isn't ruled out."]}, "run_times": {"this_property": ["Our DFT code, r²SCAN single point (14 atoms, 60 k-points): 9 s on 4 vCPUs (AMD EPYC).", "Our DFT code, HSE06 single point with band energies (14 atoms, 180 k-points, bands at 3 k-points): 1.7 min on 16 vCPUs (AMD EPYC).", "Our DFT code, r²SCAN single point with band energies (14 atoms, 180 k-points, bands at 4 k-points): 14 s on 4 vCPUs (AMD EPYC).", "Our DFT code, r²SCAN DFPT Γ-point phonons, permittivity and Born charges with their ground state (14 atoms, 128 k-points, further k-points of its own for the field's response): 36 s on 16 vCPUs (AMD EPYC).", "pydefect, finite-size charge corrections, 9 runs: 2 to 3 s each on 4 vCPUs (AMD EPYC), summing to 24 s.", "Its runs, timed or not, include those on the perfect crystal, and the semilocal search for the defect's structures."]}}